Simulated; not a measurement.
{"subject": "A step of wet etching: the Hf–O bond of Hf(OH)₃–OHf(OH)₃, attacked in water by NH₃, with 3 further water molecules", "context": "The cluster is a free molecule that stands for one site of HfO₂, with no lattice to hold it. A metal starts with at most four neighbours here, fewer than it has in many solids, and so may react far more easily than its film. Its levels include its uptake of water, which is taken to be fast, so they aren't like for like with a nonmetal's. It can take up only the case's own few waters, which it shares with any second metal, so it may still have too few. The etchant is met in ammonia and the SC-1 clean. Clusters and etchants are crossed systematically, so this needn't be a workable etch, and one step's rate isn't a film's etch rate.", "cluster_smiles": "[OH][Hf]([OH])([OH])[O:2][Hf:1]([OH])([OH])[OH]", "etchant_smiles": "[NH3:3]", "numbered_atoms": "1 is the centre, 2 leaves it, and 3 or an atom like it attacks. Protons on N, O, S and halogens are free to move, so the names are of the starting forms.", "total_charge": 0, "method": {"search": "A learned potential (OrbMol-v2), with a correction for the solvent that we fitted to DFT, searched at random for the complexes, intermediates and saddles, with protons passing directly or by way of the other molecules. It kept only paths on which the named etchant breaks the named bond, though a water may bind the centre too, and which leave the cluster's other bonds whole. So an attack by another of the molecules, on another bond or on a capping group may be faster. It also left out structures with a further bridge to a metal, which can be much lower. Most of that search ran on a quicker network that we taught to copy the potential, which then refined the lowest. A second search tried more of the waters on each metal, and other ways of sharing them and their protons, at the minima and saddles of the likelier paths, and a third did so again at those that then seemed to decide the barrier. DFT converged those that seemed clearly lower, and ωB97M-V chose among them. B3LYP-D4 binds each of a metal's ligands about 10 kJ/mol more weakly than ωB97M-V. That, and its liking for H₃O⁺, were then allowed for in choosing those forms, the paths and the side wells. All structures are closed shells, so no path by way of radicals, or of the solid's own electrons and holes, was searched.", "structures_and_vibrations": "B3LYP-D4 in PySCF, in a C-PCM continuum of water with SMD's radii (but at least 2 Å for metals), then converged the lowest candidates, followed each saddle downhill to both its ends by relaxations in short steps, and gave the vibrations, by differences of its forces. Its basis is def2-SVP on H to F, and def2-TZVP on heavier atoms without the main groups' f functions, with diffuse functions on N, chalcogens and halogens. Every structure, vibration and energy here is from DFT or beyond. ", "energies": "Final energies are single points by PySCF, in the def2-TZVPD basis with density fitting, in SMD's continuum of water at 25 °C, with SMD18's radii for Br and I and at least 2 Å for each metal. Elements past Kr have def2's scalar-relativistic core potentials, and there is no other relativity, no spin–orbit coupling and no counterpoise correction. The second continuum is C-PCM, with 1.2 times the van der Waals radii (1.32 Å for H, and at least 2.4 Å for metals) and no surface tensions. The values in a vacuum are on the same structures. There most ions with two or more negative charges don't bind their last electrons, which only the basis holds in. CCSD(T) is a composite estimate of its basis limit in a vacuum, with ωB97M-V's solvation energy added: Hartree–Fock in quadruple zeta, MP2's correlation extrapolated from triple and quadruple zeta (both by PySCF), and Psi4's DLPNO-CCSD(T) less its local MP2 in triple zeta, with its normal cut-offs, but for a tight one on pairs and looser ones on triples. The bases are jun-cc-pV(n+d)Z for H, B to F and Al to Cl, cc-pwCVnZ for the d block, and aug-cc-pwCVnZ less its highest diffuse shell for the heavier p block, with core potentials from Cu on. The d block's outer cores and the heavier p block's d shells are correlated, and other cores are frozen. On 14 small reactions of ours, the local approximation was 0.014 eV (0.6% of their mean size) from canonical CCSD(T) on average, and at most 0.04 eV (3%), and bound every complex a little too weakly.", "charges_and_bond_orders": "Charges, Wiberg's bond orders (both in intrinsic atomic orbitals) and frontier levels are ωB97M-V's in SMD. Atoms are numbered by their lines in that point's own structure, and angles are in degrees.", "free_energies": "A free energy adds to each method's energy the zero-point and thermal terms of a rigid rotor and harmonic oscillator, with Grimme's free-rotor entropy for soft modes, at 1 mol/L. Each state is the lowest arrangement that was found for it, with no symmetry number or entropy of conformers, so values are for one bond. Changes of conformer and of hydrogen bonds, the moves of protons away from an intermediate's centre or within the reactants' and products' complexes, and a metal's uptake of water are all taken to be fast.", "barriers_and_rates": "The barrier is the largest rise in free energy along the path, from the separate reactants, their complex, or any intermediate that is reached before that rise's top. B3LYP-D4, with estimated thermal terms, judges which minima off the path are so reached. But where such a minimum seemed deep enough to raise the barrier, and its way in lay within about 30 kJ/mol of that top, ωB97M-V at 25 °C settles it for all methods. Every method's barrier is along the path that is lowest by ωB97M-V, which needn't be its own lowest. Rates are Eyring's, with no tunnelling or recrossing. The continuum is that of pure water at 25 °C at every temperature, which is a rough stand-in for a hot or concentrated bath, and its own entropy is counted in the energy. Bringing molecules together costs a gas's entropy here, so a barrier from the separate reactants probably grows too fast with temperature, by roughly 15 kJ/mol in 100 K, and these rates give no reliable activation energy."}, "known_errors": "These calculations missed their check against measurements, in every method. On 31 measured rates of molecules in water, ωB97M-V's barriers are 13 kJ/mol (17%) off on average, which is over a hundredfold in rate. It orders 49 of 53 clearly different pairs of molecules' rates rightly, but its differences are about as far off as the measured ones are large. Against 19 etch rates of Si, Ge and their compounds, each taken as one site's barrier, it's 27 kJ/mol (30%) off, and orders only 16 of 21 clear pairs rightly, so it doesn't predict selectivities. Its 22 activation energies are 30 kJ/mol (51%) too low on average. No molecule tested an oxidation, fluoride's attack on Si, or any bond of Si or Ge but Si–O, and nothing tested HfO₂, ZrO₂, a low-k film or any III–V compound but AlN. For metals, ωB97M-V's barriers are 15 kJ/mol (29%) too low on average for eight exchanges on dissolved Al and Ga. Against nine etch rates of metals' oxides they are 44 (54%) too low, and order only 8 of 14 clear pairs rightly. In our own tests, three new searches in place of the one, with an earlier and less thorough way of following them up, moved 102 barriers by 4 kJ/mol (6%) on average, 13 of them by over 10, and by at most 26. Converging and vibrating the structures again in a triple-zeta basis on every atom moved 21 smaller cases' barriers by 1.2 kJ/mol (1.4%) on average, and by at most 4. The forces leave out the grid's response. Adding it, on a finer grid, moved 34 structures' free energies by 0.3 kJ/mol on average (0.4% of a typical barrier), and by at most 3.", "separate_reactants": {"about": "The zero of every level is the cluster alone at 1 mol/L, and the etchant together with its waters at 1 mol/L, each in the continuum. Its metal has taken up no more water there, so the other levels include any that it then binds.", "cluster": {"centre": "Hf6", "centre's_charge": 1.86, "centre's_neighbours": [{"atoms": "Hf6–O5", "group": "O(Hf), which leaves", "length_ang": 1.968, "bond_order": 0.92, "charge": -0.86, "hydrogen_bonds_accepted": 0}, {"atoms": "Hf6–O7", "group": "OH", "length_ang": 1.984, "bond_order": 0.88, "charge": -0.87, "hydrogen_bonds_accepted": 0, "angle_from_the_leaving_atom": 113}, {"atoms": "Hf6–O8", "group": "OH", "length_ang": 2.009, "bond_order": 0.8, "charge": -0.87, "hydrogen_bonds_accepted": 1, "angle_from_the_leaving_atom": 103}, {"atoms": "Hf6–O9", "group": "OH", "length_ang": 1.998, "bond_order": 0.85, "charge": -0.88, "hydrogen_bonds_accepted": 0, "angle_from_the_leaving_atom": 109}], "highest_filled_eV": -10.87, "lowest_empty_eV": 0.514}, "etchant_with_its_waters": {"molecules": "NH₃ + 3 H₂O", "highest_filled_eV": -10.594, "imaginary_modes_counted_as_real_per_cm": ["14i"]}}, "mechanism": "binding first: the metal takes a new group, beside its waters or in place of one, and the bond breaks afterwards", "lowest_path_found": [{"point": "the reactants' complex", "molecules": "Hf₂H₁₁O₁₀⁻ + NH₄⁺", "free_energy_at_25_C_kJ_per_mol": {"ωB97M-V": -77.9, "PBE0-D3(BJ)": -56.5, "r²SCAN-D4": -74.7, "LC-ωPBE-D3(BJ)": -76.3, "ωB97M-V in C-PCM": -119.7}, "energy_without_thermal_terms_by_ωB97M-V_kJ_per_mol": -167.1, "centre": "Hf6", "centre's_charge": 1.71, "centre's_neighbours": [{"atoms": "Hf6–O5", "group": "OH(Hf), which leaves", "length_ang": 2.183, "bond_order": 0.46, "charge": -0.82, "hydrogen_bonds_accepted": 0}, {"atoms": "Hf6–O7", "group": "OH", "length_ang": 2.086, "bond_order": 0.65, "charge": -0.89, "hydrogen_bonds_accepted": 1, "angle_from_the_leaving_atom": 85}, {"atoms": "Hf6–O8", "group": "OH", "length_ang": 2.109, "bond_order": 0.61, "charge": -0.89, "hydrogen_bonds_accepted": 1, "angle_from_the_leaving_atom": 83}, {"atoms": "Hf6–O9", "group": "OH", "length_ang": 2.027, "bond_order": 0.81, "charge": -0.89, "hydrogen_bonds_accepted": 0, "angle_from_the_leaving_atom": 98}, {"atoms": "Hf6–O11", "group": "OH₂", "length_ang": 2.342, "bond_order": 0.29, "charge": -0.73, "hydrogen_bonds_accepted": 0, "angle_from_the_leaving_atom": 81}, {"atoms": "Hf6–O13", "group": "OH", "length_ang": 2.034, "bond_order": 0.8, "charge": -0.89, "hydrogen_bonds_accepted": 0, "angle_from_the_leaving_atom": 165}]}, {"point": "saddle 1", "what": "Between the two ends of its descents, Hf6–N10 forms.", "unstable_mode_per_cm": "135i", "that_mode_mostly_changes": ["Hf6–N10"], "free_energy_at_25_C_kJ_per_mol": {"ωB97M-V": -61.1, "PBE0-D3(BJ)": -35.5, "r²SCAN-D4": -54.5, "LC-ωPBE-D3(BJ)": -56.3, "ωB97M-V in C-PCM": -107.1}, "energy_without_thermal_terms_by_ωB97M-V_kJ_per_mol": -137.2, "centre": "Hf6", "centre's_charge": 1.76, "centre's_neighbours": [{"atoms": "Hf6–O5", "group": "OH(Hf), which leaves", "length_ang": 2.191, "bond_order": 0.44, "charge": -0.83, "hydrogen_bonds_accepted": 0}, {"atoms": "Hf6–O7", "group": "OH", "length_ang": 2.04, "bond_order": 0.73, "charge": -0.83, "hydrogen_bonds_accepted": 1, "angle_from_the_leaving_atom": 84}, {"atoms": "Hf6–O8", "group": "OH", "length_ang": 2.01, "bond_order": 0.84, "charge": -0.88, "hydrogen_bonds_accepted": 0, "angle_from_the_leaving_atom": 96}, {"atoms": "Hf6–O9", "group": "OH", "length_ang": 2.031, "bond_order": 0.81, "charge": -0.88, "hydrogen_bonds_accepted": 0, "angle_from_the_leaving_atom": 170}, {"atoms": "Hf6–N10", "group": "NH₃", "length_ang": 3.134, "bond_order": 0.09, "charge": -0.84, "hydrogen_bonds_accepted": 1, "angle_from_the_leaving_atom": 62}, {"atoms": "Hf6–O13", "group": "OH", "length_ang": 2.077, "bond_order": 0.64, "charge": -0.87, "hydrogen_bonds_accepted": 1, "angle_from_the_leaving_atom": 83}]}, {"point": "intermediate 1", "what": "an intermediate with the bond whole, and a new group other than water on the metal", "molecules": "Hf₂H₁₅NO₁₀", "free_energy_at_25_C_kJ_per_mol": {"ωB97M-V": -115.9, "PBE0-D3(BJ)": -86.5, "r²SCAN-D4": -106.1, "LC-ωPBE-D3(BJ)": -113.2, "ωB97M-V in C-PCM": -165.1}, "energy_without_thermal_terms_by_ωB97M-V_kJ_per_mol": -193.4, "centre": "Hf6", "centre's_charge": 1.7, "centre's_neighbours": [{"atoms": "Hf6–O5", "group": "OH(Hf), which leaves", "length_ang": 2.209, "bond_order": 0.43, "charge": -0.82, "hydrogen_bonds_accepted": 0}, {"atoms": "Hf6–O7", "group": "OH", "length_ang": 2.073, "bond_order": 0.68, "charge": -0.84, "hydrogen_bonds_accepted": 1, "angle_from_the_leaving_atom": 86}, {"atoms": "Hf6–O8", "group": "OH", "length_ang": 2.108, "bond_order": 0.59, "charge": -0.86, "hydrogen_bonds_accepted": 1, "angle_from_the_leaving_atom": 85}, {"atoms": "Hf6–O9", "group": "OH", "length_ang": 2.03, "bond_order": 0.8, "charge": -0.89, "hydrogen_bonds_accepted": 0, "angle_from_the_leaving_atom": 90}, {"atoms": "Hf6–N10", "group": "NH₃", "length_ang": 2.399, "bond_order": 0.33, "charge": -0.8, "hydrogen_bonds_accepted": 0, "angle_from_the_leaving_atom": 85}, {"atoms": "Hf6–O13", "group": "OH", "length_ang": 2.035, "bond_order": 0.8, "charge": -0.89, "hydrogen_bonds_accepted": 0, "angle_from_the_leaving_atom": 174}]}, {"point": "saddle 2", "what": "Between the two ends of its descents, Hf6–O5 breaks.", "unstable_mode_per_cm": "85i", "that_mode_mostly_changes": ["O5–Hf6"], "free_energy_at_25_C_kJ_per_mol": {"ωB97M-V": -47.9, "PBE0-D3(BJ)": -26.4, "r²SCAN-D4": -44.0, "LC-ωPBE-D3(BJ)": -45.2, "ωB97M-V in C-PCM": -86.1}, "energy_without_thermal_terms_by_ωB97M-V_kJ_per_mol": -130.7, "centre": "Hf6", "centre's_charge": 1.79, "centre's_neighbours": [{"atoms": "Hf6–O5", "group": "OH(Hf), which leaves", "length_ang": 3.179, "bond_order": 0.06, "charge": -0.87, "hydrogen_bonds_accepted": 1}, {"atoms": "Hf6–O7", "group": "OH", "length_ang": 1.986, "bond_order": 0.92, "charge": -0.84, "hydrogen_bonds_accepted": 0, "angle_from_the_leaving_atom": 169}, {"atoms": "Hf6–O8", "group": "OH", "length_ang": 2.064, "bond_order": 0.68, "charge": -0.85, "hydrogen_bonds_accepted": 1, "angle_from_the_leaving_atom": 74}, {"atoms": "Hf6–O9", "group": "OH", "length_ang": 2.001, "bond_order": 0.84, "charge": -0.9, "hydrogen_bonds_accepted": 0, "angle_from_the_leaving_atom": 59}, {"atoms": "Hf6–N10", "group": "NH₃", "length_ang": 2.378, "bond_order": 0.34, "charge": -0.8, "hydrogen_bonds_accepted": 0, "angle_from_the_leaving_atom": 80}, {"atoms": "Hf6–O13", "group": "OH", "length_ang": 2.067, "bond_order": 0.68, "charge": -0.84, "hydrogen_bonds_accepted": 1, "angle_from_the_leaving_atom": 87}]}, {"point": "the products' complex", "molecules": "HfH₉NO₅ + HfH₆O₅", "free_energy_at_25_C_kJ_per_mol": {"ωB97M-V": -59.9, "PBE0-D3(BJ)": -39.4, "r²SCAN-D4": -55.6, "LC-ωPBE-D3(BJ)": -57.9, "ωB97M-V in C-PCM": -104.5}, "energy_without_thermal_terms_by_ωB97M-V_kJ_per_mol": -137.6, "centre": "Hf6", "centre's_charge": 1.67, "centre's_neighbours": [{"atoms": "Hf6–O5", "group": "OH₂(Hf), which leaves", "length_ang": 3.965, "bond_order": 0, "charge": -0.73, "hydrogen_bonds_accepted": 0}, {"atoms": "Hf6–O7", "group": "OH", "length_ang": 2.032, "bond_order": 0.8, "charge": -0.89, "hydrogen_bonds_accepted": 0}, {"atoms": "Hf6–O8", "group": "OH₂", "length_ang": 2.305, "bond_order": 0.32, "charge": -0.73, "hydrogen_bonds_accepted": 0}, {"atoms": "Hf6–O9", "group": "OH", "length_ang": 2.036, "bond_order": 0.78, "charge": -0.9, "hydrogen_bonds_accepted": 0}, {"atoms": "Hf6–N10", "group": "NH₃", "length_ang": 2.418, "bond_order": 0.31, "charge": -0.81, "hydrogen_bonds_accepted": 0}, {"atoms": "Hf6–O12", "group": "OH", "length_ang": 2.004, "bond_order": 0.87, "charge": -0.88, "hydrogen_bonds_accepted": 0}, {"atoms": "Hf6–O13", "group": "OH", "length_ang": 2.097, "bond_order": 0.61, "charge": -0.85, "hydrogen_bonds_accepted": 1}]}], "barrier": {"at_25_C_kJ_per_mol": {"ωB97M-V": 68.0, "PBE0-D3(BJ)": 60.1, "r²SCAN-D4": 62.1, "LC-ωPBE-D3(BJ)": 68.0, "ωB97M-V in C-PCM": 79.0}, "range_over_the_methods_kJ_per_mol": 18.9, "that_range_as_percent_of_ωB97M-V's_barrier": 28, "by_ωB97M-V_it_runs": "from intermediate 1 to saddle 2", "its_parts_by_ωB97M-V_kJ_per_mol": {"energy_in_a_vacuum": 85.6, "the_continuum": -22.8, "zero_point_energy": 2.5, "thermal_enthalpy": -3.1, "minus_T_times_entropy": 5.9}, "the_same_rise_by_the_structures'_B3LYP-D4_kJ_per_mol": 56.6}, "rates": [{"celsius": 25, "barrier_by_ωB97M-V_kJ_per_mol": 68.0, "log10_of_the_rate_per_second_with_1_mol_per_L_of_etchant": {"ωB97M-V": 0.9, "PBE0-D3(BJ)": 2.3, "r²SCAN-D4": 1.9, "LC-ωPBE-D3(BJ)": 0.9, "ωB97M-V in C-PCM": -1.0}}, {"celsius": 80, "barrier_by_ωB97M-V_kJ_per_mol": 69.0, "log10_of_the_rate_per_second_with_1_mol_per_L_of_etchant": {"ωB97M-V": 2.7, "PBE0-D3(BJ)": 3.8, "r²SCAN-D4": 3.5, "LC-ωPBE-D3(BJ)": 2.7, "ωB97M-V in C-PCM": 1.0}}], "net_reaction": {"about": "That bond's reaction with the neutral reagent, between separate molecules in the continuum with no explicit water, each at 1 mol/L but for water, which is pure. Against eight measured equilibria, ωB97M-V's net reactions are 28 kJ/mol (109%) too favourable for the four in which HF replaces a borate's OH, and 6 (47%) off on average for the rest.", "smiles": "N + [OH][Hf]([OH])([OH])[O][Hf]([OH])([OH])[OH] >> [NH2][Hf]([OH])([OH])[OH] + [OH][Hf]([OH])([OH])[OH]", "free_energy_at_25_C_kJ_per_mol": {"ωB97M-V": 75.7, "PBE0-D3(BJ)": 75.1, "r²SCAN-D4": 79.5, "LC-ωPBE-D3(BJ)": 76.0, "CCSD(T)": 84.1, "ωB97M-V in C-PCM": 71.3}, "energy_without_thermal_terms_by_ωB97M-V_kJ_per_mol": 99.4}, "starts_in_the_search": 9797, "series": ["M(OH)₃–OM(OH)₃, in which what changes is the element M", "Hf(OH)₃ bound to a metal through O, in which what changes is the group that leaves", "Hf(OH)₃–OHf(OH)₃ with each etchant"], "structures_ang": {"the separate cluster": ["O -1.800 1.002 2.934", "Hf -0.548 -0.175 1.911", "O -1.511 -1.560 0.855", "O 0.728 -0.978 3.224", "O 0.408 0.819 0.498", "Hf 0.603 0.547 -1.441", "O 2.437 0.015 -1.981", "O -0.698 -0.933 -1.832", "O 0.066 2.229 -2.377", "H -2.575 1.449 2.565", "H -1.360 -1.530 -0.115", "H 1.362 -1.684 3.034", "H 3.184 -0.222 -1.414", "H -0.691 -1.492 -2.621", "H 0.396 2.512 -3.241"], "the reactants' complex": ["O 1.046 -0.962 -1.529", "Hf -0.567 -2.043 -0.763", "O -0.397 -3.343 0.801", "O -2.382 -1.317 -1.198", "O -0.432 -0.539 0.819", "Hf -0.805 1.610 0.920", "O -2.574 1.157 -0.090", "O 1.168 1.647 1.663", "O -1.630 1.651 2.770", "N 2.774 -0.207 0.536", "O 0.233 1.531 -1.179", "O -0.524 -3.427 -2.178", "O -0.881 3.607 0.545", "H 1.421 -1.230 -2.380", "H -0.322 -4.288 0.606", "H -2.562 -0.417 -0.818", "H -3.009 1.814 -0.650", "H 1.589 2.502 1.825", "H -2.585 1.584 2.908", "H 3.673 0.170 0.221", "H 2.948 -0.980 1.184", "H 2.224 -0.556 -0.285", "H 2.201 0.554 1.021", "H 0.573 0.618 -1.422", "H -0.389 -4.143 -2.804", "H 0.020 -0.864 1.612", "H -0.323 1.818 -1.918", "H -0.488 4.054 -0.216"], "saddle 1": ["O 0.984 -0.858 2.904", "Hf 1.116 -1.593 1.031", "O 3.024 -2.285 0.973", "O 0.218 -3.336 1.478", "O -0.632 -0.490 0.400", "Hf -1.300 0.822 -1.222", "O -0.789 -0.757 -2.408", "O -3.263 0.702 -0.809", "O -1.580 2.102 -2.774", "N -1.774 1.792 1.720", "O 1.053 -2.094 -1.187", "O 2.104 0.358 0.353", "O 0.343 1.951 -0.639", "H 1.277 0.014 3.201", "H 3.783 -1.839 0.576", "H 0.216 -4.154 0.963", "H -0.742 -0.649 -3.369", "H -3.799 1.180 -0.163", "H -0.872 2.548 -3.259", "H -2.094 2.664 1.291", "H 2.910 0.317 -0.183", "H -1.007 2.051 2.345", "H -2.542 1.470 2.314", "H 0.372 -1.604 -1.757", "H 1.481 1.042 -0.074", "H -0.987 0.040 1.146", "H 1.891 -2.100 -1.673", "H 0.609 2.708 -1.179"], "intermediate 1": ["O 0.936 -0.565 3.432", "Hf 1.434 -1.024 1.532", "O 3.423 -1.301 1.792", "O 0.871 -2.965 1.642", "O -0.447 -0.224 0.803", "Hf -1.227 1.125 -0.763", "O 0.202 2.471 -0.093", "O 0.078 0.070 -2.039", "O -2.757 1.653 0.462", "N -2.679 -0.706 -1.305", "O 1.706 -1.314 -0.695", "O 2.065 1.122 1.071", "O -1.951 2.197 -2.334", "H 0.070 -0.283 3.755", "H 4.125 -0.647 1.679", "H 0.953 -3.582 0.902", "H 0.468 3.228 -0.633", "H -0.212 -0.358 -2.855", "H -3.628 1.281 0.643", "H -3.665 -0.435 -1.334", "H 2.924 1.265 0.646", "H -2.607 -1.457 -0.613", "H -2.466 -1.130 -2.212", "H 1.067 -0.770 -1.306", "H 1.387 1.715 0.593", "H -1.132 -0.356 1.477", "H 2.605 -1.192 -1.037", "H -1.543 2.181 -3.211"], "saddle 2": ["O -1.579 1.812 -3.038", "Hf -1.295 0.077 -2.021", "O -3.215 -0.616 -2.188", "O -0.543 -0.979 -3.586", "O 0.602 0.420 -1.249", "Hf 1.125 0.356 1.885", "O 1.807 0.465 3.748", "O 0.631 -1.573 1.343", "O 1.451 2.019 0.820", "N 3.268 -0.328 1.115", "O -1.167 -1.651 -0.527", "O -1.961 1.282 -0.178", "O -0.892 0.744 2.123", "H -1.900 2.624 -2.623", "H -3.625 -1.367 -1.742", "H -1.110 -1.484 -4.185", "H 2.136 1.267 4.178", "H 1.295 -2.261 1.198", "H 1.232 1.810 -0.115", "H 3.276 -0.464 0.100", "H -2.909 1.451 -0.067", "H 3.602 -1.204 1.528", "H 3.981 0.379 1.317", "H -1.980 -2.030 -0.161", "H -1.584 1.070 0.741", "H 1.270 -0.279 -1.236", "H -0.474 -1.646 0.214", "H -1.441 0.108 2.606"], "the products' complex": ["O -0.879 -4.412 0.519", "Hf -0.602 -2.536 1.219", "O 1.315 -2.008 1.638", "O -1.914 -1.017 0.762", "O -0.013 -2.133 -0.913", "Hf 1.076 1.673 -0.699", "O 2.496 2.196 -2.054", "O -0.778 1.338 0.629", "O 1.327 3.322 0.470", "N -0.504 3.087 -1.861", "O -1.216 -2.832 3.055", "O 2.116 0.326 0.359", "O 0.106 0.216 -1.854", "H -1.116 -5.128 1.125", "H 1.631 -2.059 2.552", "H -2.705 -0.927 1.313", "H 2.734 1.638 -2.807", "H -0.724 1.678 1.535", "H 0.731 4.058 0.654", "H -0.173 4.054 -1.917", "H -0.689 2.790 -2.823", "H -1.412 3.120 -1.390", "H -1.535 -2.957 3.952", "H 0.037 -1.173 -1.303", "H 1.843 -0.490 0.834", "H -1.220 0.431 0.681", "H 0.741 -2.625 -1.271", "H -0.674 0.370 -2.402"]}, "run_times": ["search by a learned potential (OrbMol-v2) plus a model of solvation (28 atoms): 872 s on 32 vCPUs (AMD EPYC).", "convergence of saddles, with the descents to their ends, by B3LYP-D4 in C-PCM water, in PySCF, 4 runs (28 atoms): 677 to 1,509 s each on 16 vCPUs (AMD EPYC, Intel Xeon).", "relaxation of the lowest candidates by B3LYP-D4 in C-PCM water, in PySCF, 4 runs (28 atoms): 208 to 1,081 s each on 16 vCPUs (AMD EPYC, Intel Xeon).", "search by a learned potential (OrbMol-v2) plus a model of solvation, 7 runs (10 to 28 atoms): 53 to 1,116 s each on 16 vCPUs (AMD EPYC).", "vibrations by B3LYP-D4 in C-PCM water, in PySCF, 6 runs (28 atoms): 769 to 1,053 s each on 32 vCPUs (AMD EPYC, Intel Xeon).", "def2-TZVPD single points in PySCF, in four functionals in SMD water, and in ωB97M-V also in C-PCM and a vacuum, 5 runs (28 atoms): 656 to 954 s each on 8 vCPUs (AMD EPYC).", "relaxation of the lowest candidates by B3LYP-D4 in C-PCM water, in PySCF (15 atoms): 427 s on 8 vCPUs (AMD EPYC).", "vibrations by B3LYP-D4 in C-PCM water, in PySCF (15 atoms): 311 s on 16 vCPUs (AMD EPYC).", "relaxation of the lowest candidates by B3LYP-D4 in C-PCM water, in PySCF, 5 runs (4 to 13 atoms): 19 to 279 s each on 4 vCPUs (AMD EPYC, Intel Xeon).", "vibrations by B3LYP-D4 in C-PCM water, in PySCF, 5 runs (4 to 13 atoms): 12 to 259 s each on 4 vCPUs (AMD EPYC, Intel Xeon).", "search by a learned potential (OrbMol-v2) plus a model of solvation, 3 runs (4 to 10 atoms): 14 to 290 s each on 4 vCPUs (AMD EPYC).", "def2-TZVPD single points in PySCF, in four functionals in SMD water, and in ωB97M-V also in C-PCM and a vacuum, 6 runs (4 to 15 atoms): 14 to 422 s each on 4 vCPUs (AMD EPYC)."]}